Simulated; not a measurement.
{"formula": "VCr2", "space_group": "I4/mmm", "property": "magnetic moments under pressure", "method": {"name": "r²SCAN, from cells of slightly less and more volume with the shape and atoms relaxed, at 0 K", "program": "dft", "known_error": "In our tests of r²SCAN on three strongly magnetic metals, the net moment's fall with pressure was within 12% of the measured one in two of them, but three times too small in YFe₂, and in 29 crystals whose d ln m/d ln V was 1 or more, another meta-GGA found no magnetic order in half, and typically differed by a factor of two in the rest."}, "notes": ["r²SCAN can give V, Cr or Mn moments that are too large, or that the real metal lacks, and may then make it far too soft. In one test, on ten metals in which a third or more of the atoms were of those elements and had at least 1 μB, three bulk moduli were 24 to 43% below the measured ones, and the rest within 18%.", "The remaining notes are on the crystal's structure and ground state.", "r²SCAN puts the magnetic metals Cr, Fe and Co too low in energy beside many of their compounds, so one that has been made can seem unstable, most of all where that element is among its competing phases.", "r²SCAN can give a metal moments that are too large, or that the real one lacks, and can choose the wrong order."], "structure": {"cell": {"a": 2.934, "c": 8.89}, "sites": [["V", "2a", 0, 0, 0], ["Cr", "4e", 0, 0, 0.3311]], "relaxed_in": "r²SCAN", "starting_structure": "a calculated one from the Open Quantum Materials Database"}, "values": {"log_moment_slope_with_log_volume": 3.18, "hydrostatic_bulk_modulus_GPa": 114}, "ground_state": {"method": "r²SCAN", "program": "dft", "energy_above_hull_meV_per_atom": 32, "magnetic_order": "antiferromagnetic"}, "notes_on_the_results": {"notes": ["With 2% less and more volume (steps of 0.02 in ln V), and the shape and atoms relaxed, in the same magnetic order, the pressure changes by +2.35 and −2.20 GPa, which is a bulk modulus of 114 GPa. Each 1% of volume changes a by 0.32% and c by 0.35%.", "The integral of the spin density's size, which is 1.88 μB per atom, changes by −6.65% when squeezed and by +6.06% when stretched, so d ln m/d ln V is 3.18."]}, "run_times": {"this_property": ["r²SCAN relaxation in a fixed cell, 5 runs (6 atoms, 1,152 k-points, spin-polarised): from 6 s (1 step) to 9 s (3 steps) on 16 vCPUs (AMD EPYC), summing to 38 s."]}}